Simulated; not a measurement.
{"material": "amorphous Sc₀.₆Ga₀.₄O₁.₅ on 4H-SiC", "family": "amorphous insulators on GaN and silicon carbide", "design": {"channel": "4H-SiC", "host": "Sc", "guest": "Ga", "share": 0.4, "nitrogen": 0}, "what": "one cell of amorphous Sc₀.₆Ga₀.₄O₁.₅", "formula": "Ga18Sc28O69", "method": "Quenched from the melt with the learned potential PET-MAD, which also gave the vibrations, and relaxed with its cell in r²SCAN (our DFT code). The gap with vibrations is from one snapshot, so its difference from the gap at rest is noisy. A gap is at Γ. It passes over one filled level for every 20 anions, and up to as many empty ones that are spread over fewer than ten atoms. The optical permittivity is from r²SCAN in VASP.", "check_against_measurements": {"summary": "Barriers for holes were compared with 18 photoemission values from three groups, mostly of simple oxides on GaN. A change of insulator within one group's values was 0.63 eV off, against 1.03 eV for predicting no change, but among the metal oxides alone it was hardly better than predicting no change. Barriers for electrons failed the same check (1.6 eV off, no better than no change), and oxynitrides, the interface's own dipole and the other properties are unchecked.", "properties": {"barrier for holes": {"bar": "missed, with an error in a change of 0.63 eV, where 0.5 was allowed and predicting no change gives 1.03", "least_change_taken_as_resolved": "0.65 eV"}}, "failed": {"barrier for electrons": "an error in a change of 1.63 eV, against a bar of 0.50 and 1.60 for predicting no change"}}, "known_limit": "Against 12 measured cases on GaN and SiC, ten of this method's conduction edges were within about 0.8 eV, as often high as low. MgO's was about 3 eV too low, and that of an oxide of Al and Ti 1.5 eV too high. So a change in the barrier for electrons between insulators was no better than predicting none.", "caveats": ["By our own rule, a cell is partly crystallised if its cations' strongest Bragg peak is over half a perfect crystal's. Glassy ones have 0.15 to 0.4 of it, and some lie between.", "The hybrid's gaps of these glasses can miss those of real films by about 2 eV either way. Silica's is 9.9 eV against a measured 8.9 (Afanas'ev and Stesmans, 2000), and MgO's barriers on GaN are 2.3 eV for holes and 0.1 for electrons, against a measured 1.2 and 2.8 (Supardan and colleagues, 2019)."], "quench_ps": 14.4, "partly_crystallised": false, "density_g_cm3": 4.136, "optical_permittivity_zz": 3.759, "gap_ev": {"r2scan": 4.093, "hse06": 5.153, "dielectric_dependent_pbe0": 6.046, "dielectric_dependent_pbe0_with_vibrations": 5.729}, "cations": {"Ga": {"anions_around": 4.278, "median_bond_angstrom": 1.86}, "Sc": {"anions_around": 5.75, "median_bond_angstrom": 2.111}}, "largest_force_left_ev_angstrom": 0.028, "structure_from_learned_potential": {"lattice_angstrom": [[11.363, 0.0, 0.0], [0.0, 11.363, 0.0], [0.0, 0.0, 11.363]], "sites_fractional": [["O", 0.5639, 0.14, 0.9952], ["Sc", 0.9477, 0.7143, 0.8506], ["Sc", 0.2385, 0.9977, 0.7521], ["O", 0.6482, 0.4483, 0.9438], ["O", 0.0736, 0.0378, 0.046], ["O", 0.3869, 0.4684, 0.3325], ["O", 0.4358, 0.7258, 0.2221], ["Sc", 0.9408, 0.0617, 0.3909], ["O", 0.66, 0.7522, 0.1245], ["O", 0.4518, 0.3722, 0.104], ["O", 0.6855, 0.6972, 0.6606], ["O", 0.9099, 0.7869, 0.6718], ["O", 0.8307, 0.2612, 0.7277], ["O", 0.4891, 0.8753, 0.0059], ["O", 0.3087, 0.9321, 0.2876], ["Sc", 0.9866, 0.95, 0.6875], ["Sc", 0.7068, 0.5767, 0.8028], ["O", 0.917, 0.0925, 0.5753], ["O", 0.0869, 0.8144, 0.2364], ["Sc", 0.7317, 0.8586, 0.7419], ["Sc", 0.8576, 0.335, 0.8999], ["Ga", 0.2168, 0.711, 0.7247], ["Sc", 0.4299, 0.5527, 0.1783], ["Sc", 0.42, 0.2418, 0.9915], ["Ga", 0.7724, 0.1183, 0.6621], ["O", 0.2078, 0.3003, 0.2306], ["Ga", 0.1552, 0.4551, 0.2224], ["Ga", 0.6929, 0.4307, 0.0981], ["Ga", 0.487, 0.4107, 0.6797], ["O", 0.1104, 0.6561, 0.8292], ["O", 0.0872, 0.0862, 0.748], ["O", 0.6815, 0.7513, 0.3833], ["O", 0.1563, 0.4427, 0.4083], ["O", 0.2433, 0.7053, 0.4131], ["O", 0.4132, 0.5427, 0.6086], ["Ga", 0.1539, 0.35, 0.9308], ["O", 0.8989, 0.8916, 0.0981], ["O", 0.9583, 0.2559, 0.391], ["O", 0.3701, 0.1458, 0.1607], ["Sc", 0.7104, 0.1292, 0.118], ["O", 0.4558, 0.8364, 0.5898], ["Ga", 0.5717, 0.9945, 0.9275], ["O", 0.3824, 0.5739, 0.0062], ["O", 0.3512, 0.7465, 0.7996], ["Ga", 0.1973, 0.0017, 0.3777], ["O", 0.4436, 0.3593, 0.8323], ["O", 0.5416, 0.0297, 0.4594], ["O", 0.1597, 0.6091, 0.6073], ["Sc", 0.2588, 0.7587, 0.2427], ["Sc", 0.4918, 0.6957, 0.6737], ["Ga", 0.3486, 0.8358, 0.9374], ["Ga", 0.5702, 0.195, 0.5011], ["O", 0.1688, 0.2513, 0.577], ["O", 0.7708, 0.7446, 0.8893], ["O", 0.0121, 0.6742, 0.0247], ["Sc", 0.9133, 0.0269, 0.956], ["O", 0.1578, 0.8536, 0.6698], ["Ga", 0.4867, 0.4925, 0.9175], ["Sc", 0.1103, 0.7643, 0.508], ["O", 0.5207, 0.2201, 0.3432], ["O", 0.9771, 0.4129, 0.5997], ["Sc", 0.2943, 0.5441, 0.469], ["Sc", 0.9787, 0.4987, 0.4313], ["O", 0.6488, 0.4464, 0.6812], ["O", 0.8091, 0.4557, 0.4294], ["Sc", 0.202, 0.5964, 0.9872], ["Ga", 0.5131, 0.981, 0.6253], ["O", 0.2408, 0.2292, 0.9807], ["O", 0.5731, 0.9273, 0.782], ["O", 0.4484, 0.2926, 0.5695], ["O", 0.8661, 0.8936, 0.3742], ["O", 0.7093, 0.2932, 0.1801], ["Sc", 0.1908, 0.1394, 0.1287], ["O", 0.0953, 0.099, 0.2946], ["Ga", 0.3188, 0.1936, 0.5695], ["O", 0.0239, 0.3242, 0.8333], ["Sc", 0.4419, 0.0568, 0.3055], ["O", 0.2946, 0.1398, 0.414], ["O", 0.5396, 0.6127, 0.8234], ["Sc", 0.7904, 0.2897, 0.3427], ["O", 0.7276, 0.9116, 0.5649], ["O", 0.2382, 0.7793, 0.0417], ["O", 0.9997, 0.4898, 0.2533], ["Sc", 0.7896, 0.3888, 0.5968], ["O", 0.3102, 0.9869, 0.9017], ["Sc", 0.0154, 0.2293, 0.6694], ["O", 0.8326, 0.0091, 0.7762], ["O", 0.962, 0.6843, 0.4389], ["Ga", 0.9484, 0.5549, 0.114], ["O", 0.7224, 0.2527, 0.5022], ["Sc", 0.6878, 0.9422, 0.3829], ["O", 0.8897, 0.5359, 0.7981], ["O", 0.8553, 0.664, 0.2099], ["O", 0.619, 0.5297, 0.204], ["O", 0.0836, 0.9428, 0.4742], ["O", 0.5813, 0.9703, 0.2305], ["Sc", 0.3968, 0.3063, 0.2593], ["Ga", 0.6988, 0.6585, 0.2546], ["Sc", 0.0626, 0.4976, 0.7373], ["Ga", 0.527, 0.8368, 0.1564], ["O", 0.8396, 0.1871, 0.9962], ["Ga", 0.9404, 0.7784, 0.2882], ["O", 0.2405, 0.5866, 0.1834], ["O", 0.6111, 0.1204, 0.6523], ["Sc", 0.7979, 0.7522, 0.5239], ["O", 0.7224, 0.9753, 0.9953], ["O", 0.7822, 0.1009, 0.3027], ["O", 0.3656, 0.0674, 0.655], ["Sc", 0.071, 0.8563, 0.0556], ["Ga", 0.7699, 0.8221, 0.035], ["O", 0.2097, 0.4678, 0.8392], ["O", 0.001, 0.8826, 0.8782], ["Sc", 0.133, 0.2615, 0.3942], ["O", 0.1072, 0.4502, 0.0533], ["O", 0.8491, 0.4503, 0.0446]]}, "structure_after_r2scan": {"lattice_angstrom": [[11.468, -0.174, -0.122], [-0.174, 11.399, -0.162], [-0.122, -0.162, 11.117]], "sites_fractional": [["O", 0.5757, 0.14, 0.994], ["Sc", 0.9411, 0.7114, 0.8514], ["Sc", 0.2283, 0.0036, 0.7453], ["O", 0.632, 0.4574, 0.9488], ["O", 0.0822, 0.0336, 0.043], ["O", 0.3854, 0.465, 0.3379], ["O", 0.4376, 0.7223, 0.2247], ["Sc", 0.942, 0.0652, 0.3744], ["O", 0.6633, 0.7478, 0.1201], ["O", 0.4501, 0.3701, 0.1083], ["O", 0.6803, 0.6989, 0.6658], ["O", 0.9012, 0.7936, 0.6814], ["O", 0.8355, 0.263, 0.729], ["O", 0.4794, 0.8798, 0.0103], ["O", 0.3096, 0.9351, 0.2876], ["Sc", 0.9766, 0.9522, 0.6434], ["Sc", 0.6985, 0.5764, 0.8119], ["O", 0.9124, 0.0995, 0.5611], ["O", 0.0903, 0.8073, 0.2718], ["Sc", 0.7351, 0.8621, 0.7538], ["Sc", 0.8766, 0.34, 0.8983], ["Ga", 0.2073, 0.7166, 0.7221], ["Sc", 0.4262, 0.5477, 0.184], ["Sc", 0.4305, 0.2392, 0.9892], ["Ga", 0.7693, 0.1212, 0.6566], ["O", 0.2105, 0.3003, 0.2239], ["Ga", 0.1526, 0.4503, 0.2124], ["Ga", 0.687, 0.4291, 0.0985], ["Ga", 0.4864, 0.4144, 0.6786], ["O", 0.103, 0.6609, 0.8296], ["O", 0.0659, 0.0764, 0.7566], ["O", 0.6789, 0.7547, 0.3836], ["O", 0.1543, 0.4416, 0.4075], ["O", 0.2566, 0.7056, 0.417], ["O", 0.4141, 0.5433, 0.6097], ["Ga", 0.1742, 0.3538, 0.9175], ["O", 0.8969, 0.8702, 0.1508], ["O", 0.9598, 0.2537, 0.383], ["O", 0.3758, 0.1449, 0.153], ["Sc", 0.7351, 0.1305, 0.1023], ["O", 0.4495, 0.8364, 0.5881], ["Ga", 0.5743, 0.9893, 0.9339], ["O", 0.3736, 0.5723, 0.0105], ["O", 0.3424, 0.7467, 0.8029], ["Ga", 0.1999, 0.0092, 0.3726], ["O", 0.4374, 0.3599, 0.8297], ["O", 0.5415, 0.0299, 0.4601], ["O", 0.1551, 0.6111, 0.6005], ["Sc", 0.2645, 0.7587, 0.2452], ["Sc", 0.4884, 0.7026, 0.6786], ["Ga", 0.3365, 0.8431, 0.9404], ["Ga", 0.5716, 0.1949, 0.5057], ["O", 0.1694, 0.2387, 0.5765], ["O", 0.7701, 0.7372, 0.8967], ["O", 0.0097, 0.6708, 0.0336], ["Sc", 0.9588, 0.0517, 0.9109], ["O", 0.1467, 0.8546, 0.6671], ["Ga", 0.4754, 0.4977, 0.9178], ["Sc", 0.1162, 0.7687, 0.4864], ["O", 0.5318, 0.2202, 0.3417], ["O", 0.9825, 0.4054, 0.5945], ["Sc", 0.2934, 0.5449, 0.4712], ["Sc", 0.9792, 0.4998, 0.429], ["O", 0.6468, 0.4451, 0.682], ["O", 0.8109, 0.4499, 0.4332], ["Sc", 0.1978, 0.6008, 0.9887], ["Ga", 0.5114, 0.9806, 0.6272], ["O", 0.25, 0.229, 0.967], ["O", 0.5725, 0.922, 0.7837], ["O", 0.4504, 0.2917, 0.5675], ["O", 0.8697, 0.8945, 0.4024], ["O", 0.7195, 0.2932, 0.1734], ["Sc", 0.2013, 0.1431, 0.1194], ["O", 0.0983, 0.0982, 0.2849], ["Ga", 0.3213, 0.1924, 0.5662], ["O", 0.0366, 0.324, 0.8246], ["Sc", 0.4504, 0.0542, 0.2977], ["O", 0.3007, 0.1504, 0.4027], ["O", 0.5341, 0.6159, 0.8267], ["Sc", 0.7889, 0.2851, 0.3445], ["O", 0.7214, 0.9119, 0.5727], ["O", 0.2288, 0.7854, 0.0484], ["O", 0.9997, 0.4791, 0.2475], ["Sc", 0.793, 0.3948, 0.6061], ["O", 0.2999, 0.9893, 0.8974], ["Sc", 0.0126, 0.2331, 0.6587], ["O", 0.8388, 0.0138, 0.7634], ["O", 0.9592, 0.6822, 0.4503], ["Ga", 0.9378, 0.5585, 0.1218], ["O", 0.7272, 0.2466, 0.5102], ["Sc", 0.688, 0.9399, 0.3895], ["O", 0.8837, 0.5273, 0.787], ["O", 0.8507, 0.6492, 0.2305], ["O", 0.6133, 0.5248, 0.2091], ["O", 0.0917, 0.9579, 0.4799], ["O", 0.582, 0.9596, 0.2357], ["Sc", 0.4002, 0.3024, 0.2668], ["Ga", 0.6935, 0.6572, 0.2541], ["Sc", 0.0649, 0.5009, 0.7315], ["Ga", 0.5314, 0.8265, 0.1536], ["O", 0.8633, 0.1873, 0.9863], ["Ga", 0.9302, 0.784, 0.2938], ["O", 0.2377, 0.5859, 0.1875], ["O", 0.6087, 0.1219, 0.6603], ["Sc", 0.7913, 0.7495, 0.5303], ["O", 0.7274, 0.9691, 0.9959], ["O", 0.7871, 0.0971, 0.2904], ["O", 0.3609, 0.0651, 0.6505], ["Sc", 0.059, 0.8575, 0.074], ["Ga", 0.7805, 0.826, 0.0422], ["O", 0.2147, 0.4786, 0.8286], ["O", 0.9692, 0.8758, 0.9152], ["Sc", 0.1336, 0.2638, 0.3888], ["O", 0.113, 0.4445, 0.0414], ["O", 0.8402, 0.4564, 0.0373]]}, "run_times": ["r²SCAN and HSE06 on the channel's crystal in our DFT code (8 atoms): 8 s on 16 vCPUs (Intel Xeon).", "melt, quench and vibrations of the glass with PET-MAD, 6 runs (115 atoms): 1,354 to 2,599 s each on 4 vCPUs (AMD EPYC, Intel Xeon).", "r²SCAN relaxation of the glass in our DFT code, 6 runs (115 atoms): 100 to 635 s each on 16 vCPUs (AMD EPYC, Intel Xeon).", "levels of the glass in our DFT code, once with HSE06 and twice with dielectric-dependent PBE0, 6 runs (115 atoms): 388 to 642 s each on 16 vCPUs (AMD EPYC).", "melt and quench of the insulator on the channel with PET-MAD, 10 runs (285 atoms): 927 to 1,971 s each on 16 vCPUs (AMD EPYC, Intel Xeon).", "r²SCAN relaxation of the stack in our DFT code, 10 runs (381 atoms): 204 to 330 s each on 16 vCPUs (AMD EPYC, Intel Xeon)."]}